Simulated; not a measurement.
{"formula": "Ag3IrBr2F6", "space_group": "C2/m", "property": "Mössbauer parameters", "of": {"nucleus": "193Ir"}, "method": {"name": "r²SCAN", "program": "dft", "known_error": "These runs use the DFT code's usual PAW data, as the ground state did."}, "notes": ["The hyperfine field rests on the calculated magnetic order, leaves out its orbital and dipolar parts, which can be as large, and isn't given as a value. It has hardly been tested at this nucleus, and may be several times off.", "Spin–orbit coupling is left out, which can move the gradients at and beside Ir. In our tests it moved some heavy elements' by next to nothing, and Bi's in Bi₂Se₃ by over half.", "The gradients are those of the magnetic state, whose order, uneven filling of the orbitals or slight distortion can give a site a gradient or an asymmetry that the structure's symmetry forbids.", "The gradient at Ir depends on how its open d shell is filled, which spin–orbit coupling, left out here, can change. In our tests on four salts of Fe with nearly degenerate d orbitals, the splittings were mostly 1.6 to 3 times too large.", "The remaining notes are on the crystal's structure and ground state.", "The magnetic orders were compared without spin–orbit coupling, which is strong on Ir, and can change which is lowest.", "r²SCAN can choose the wrong magnetic order, or give one to a crystal that really has none."], "caution": "The crystal's structure or ground state is in some doubt; see the notes after the results.", "structure": {"cell": {"a": 13.439, "b": 6.741, "c": 4.721, "beta": 88.87}, "sites": [["Ag", "2a", 0, 0, 0], ["Ag", "4f", 0.25, 0.25, 0.5], ["Ir", "2d", 0, 0.5, 0.5], ["Br", "4i", 0.1883, 0, 0.1323], ["F", "4i", 0.3862, 0, 0.739], ["F", "8j", 0.0653, 0.2925, 0.7076]], "relaxed_in": "r²SCAN", "starting_structure": "a calculated one from the Alexandria database"}, "values": {"sites": {"Ir": {"isomer_shift_mm_per_s": -1.01, "quadrupole_splitting_mm_per_s": 4.48, "Vzz_1e21_V_per_m2": 27.7, "asymmetry": 0.56, "Vzz_axis": "towards a neighbouring F", "contact_hyperfine_field_T": null}}}, "ground_state": {"method": "r²SCAN", "program": "dft", "energy_above_hull_meV_per_atom": 0, "magnetic_order": "antiferromagnetic"}, "notes_on_the_results": {"notes": ["The parameters are for atoms at rest. Velocities are for the γ ray of 73 keV. The splitting has the sign of eQVzz, for the ground level's tabulated quadrupole moment Q of +751 mb (Stone, IAEA, INDC(NDS)-0833, 2021).", "At Ir the calculation gives a contact hyperfine field of size 61.4 T.", "By Löwdin's projections in the DFT code, Ir's d orbitals hold 6.54 electrons, and dxy + dx²−y² − (dxz + dyz)/2 − dz² is +0.48, with z along the axis of Vzz. These counts move charge from anions to cations, so they compare only between sites with like neighbours, and to about 0.03 electron. A positive imbalance makes Vzz more positive, but uneven p orbitals, which aren't counted, often outweigh it.", "The isomer shift is against Ir metal, from the density at the nucleus by a straight line that is fitted to the measured shifts of 7 sites. So few sites make the known error itself unsure, and five of them are complex ions, which we calculated in salts of our own choice.", "The remaining notes are on the crystal's structure and ground state.", "Without a U, the gap in r²SCAN of a compound with moments on an open d shell can be several times too narrow.", "We don't give the band gap with spin–orbit coupling, which is in doubt."]}, "run_times": {"this_property": ["r²SCAN single point with electric field gradients (24 atoms, 448 k-points, spin-polarised): 1.8 min on 16 vCPUs (Intel Xeon).", "r²SCAN single point with electric field gradients on a coarser k-mesh as a check (24 atoms, 216 k-points, spin-polarised): 2.4 min on 16 vCPUs (Intel Xeon).", "r²SCAN single point (24 atoms, 216 k-points, spin-polarised): 2.1 min on 16 vCPUs (Intel Xeon).", "Together these used 1.7 vCPU-hours."]}}